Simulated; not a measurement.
{"film": "amorphous InGaZnO₄ of low density (4.75 g/cm³)", "defect": "an added H₂ molecule", "series": "H₂ molecules in amorphous InGaZnO₄ of low density (4.75 g/cm³), from site to site", "method": "Plane-wave PAW DFT in our DFT code, at the one k-point (¼, ¼, ¼) and at the film's own fixed lattice. r²SCAN found the structures, with the middle of a smooth cutoff at 330 eV in the searches and then at 540 eV. HSE06, DD-PBE0 and HISS are single points at those structures, at 510 eV. DD-PBE0 has 1/ε∞ = 0.337 of exact exchange, by the film's calculated ε∞, and HISS is a double range-separated hybrid. An even number of electrons was relaxed without spin, and then tested for a lower magnetic state in r²SCAN, but in the hybrids only at saddles with a narrow gap. \"HSE06, relaxed\" is no single point, but has each structure converged again in HSE06. At each charge DFT relaxed starting structures about the site, and for a full shell that stayed there a learned potential proposed more. The lowest form at the site was taken, which needn't be the lowest in the cell. Where hops were searched, it then settled, step by step, into any lower minimum that it reaches with its electrons kept, either over less than 0.2 eV or, if that minimum is no hop away, by a way no higher than its lowest hop. Values are for the settled form unless they say otherwise. Only intact H₂ was searched, and a split pair may lie lower. Its turning is treated as a harmonic vibration, which is crude in a wide void. A formation energy has the Fermi level at the conduction edge, counts O from ½O₂ and H from ½H₂ at rest, and has Kumagai and Oba's correction for a charge's images. A level (q/q′) is the Fermi level at which those charges tie. Levels are counted from the same method's conduction edge in the perfect cell, with its atoms at rest, so a negative one is in the gap and a positive one in the band. That edge is at Γ, from a 2×2×2 mesh. Electrons that spread over more than a quarter of the atoms are the band's, and give no value. Atoms' shares and charges, lengths and harmonic wavenumbers are r²SCAN's. A free energy adds the ideal gas and three modes for each atom that comes or goes, and no other change in the film's vibrations or edges. To see whether the glass itself had relaxed, each full shell's form was undone, with any missing O put back in the best of up to 25 holes. A form one hop away wasn't, and may include such a gain. It's the end of one of the lowest few hops, and others may end lower. In, Ga and Zn count as bonded to O within 2.65, 2.35 and 2.5 Å, and to H within 2.45, 2.2 and 2.25. A bond to O is broken or made if it passes that by 0.15 Å on both sides. Coordinates are in Å from the O, the vacant site, the H or the middle of two H.", "film's_making": "The film is modelled by 8 cubic, periodic and stoichiometric cells of 168 atoms, with no surface and no hydrogen of their own. A learned potential cooled each from a melt, at 10 K/ps from 1,900 to 700 K, in a swollen box that it then released, which left it less dense, with wider voids. r²SCAN relaxed the cells to zero pressure, though a cube keeps a shear stress of about 1 GPa, and aged them: it put a vacancy (neutral, and +2) or a proton at each O, or a hydride beside each metal atom, relaxed, undid that and relaxed again, and kept any form that was over 0.04 eV lower with no O–O or metal–metal bond. A wider search can still find lower ones. A sputtered or ALD film isn't made so, and its structure may differ.", "known_errors": "At 34 sites r²SCAN's search was repeated with twice the effort and another seed. Of their 60 forms, 49 kept their energy within 0.05 eV. Seven came out lower, by up to 0.4 eV (about 30% of r²SCAN's gap), and four higher, by up to 0.75. Forms in five compositions were relaxed again in cells eight times as large, in r²SCAN at the lower cutoff and with no new search. Some bare vacancies then gave their electrons to the band, and fell by 0.4 to 1.5 eV (30% of r²SCAN's gap or more), so the small cell can hold forms that a film wouldn't. They were all three neutral ones whose filled level lay within 0.3 eV of the conduction edge, three of 13 from there to 0.7, and seven of nine at +1 within 0.6, but none of 13 deeper forms. With electrons kept at the defect, 39 levels moved by 0.05 eV (root mean square; 4% of that gap), and 81 formation energies by 0.06, but 20 others, in which more than five atoms move over 0.5 Å, by 0.18 (15%). At the same structures, 16 r²SCAN levels differed in VASP by 0.04 eV, and 40 formation energies by 0.07 (root mean squares; 3 and 5% of the gap). From each method's conduction edge, 29 levels lay on average 0.57 eV higher in r²SCAN than in the RPA with G₀W₀'s edge, and 0.40 higher in HSE06 (19 and 14% of G₀W₀'s gap). DD-PBE0's and HISS's differed from the RPA's by 2 and 5% of it (root mean squares), though their gaps are 17% wider.", "lab_check": "We found no measured energy of H₂ in such a film, so that is unchecked. In crystalline ZnO, r²SCAN's harmonic H–H stretch was 1.4% under the one that measured lines imply.", "cell": {"atoms": "In24 Ga24 Zn24 O96", "side_Å": 13.65, "film's_density_g/cm³": 4.75}, "site": "cell 3, site 98, an O that was chosen beside its cell's widest void", "cell's_gap_eV": {"r²SCAN": 1.5, "HSE06": 2.6, "DD-PBE0": 4.14, "HISS": 3.46, "HSE06, relaxed": 2.64}, "charges": [{"charge": "0", "starting_structures": "33, of which 4 went to another place or bonding", "hydrogen_is": "H₂", "hydrogen": [{"nearest_O_Å": 2.921, "other_H_Å": 0.748, "Bader_charge_e": -0.03}, {"nearest_O_Å": 2.776, "other_H_Å": 0.748, "Bader_charge_e": 0.03}], "from_the_chosen_site_Å": 4.93, "film's_change": {"furthest_move": "In by 0.01 Å"}, "atoms_within_3.5_Å_xyz": "H -0.32 -0.17 0.09; H 0.32 0.17 -0.09; In -1.56 -0.29 -2.52; O 3.09 -0.04 0.02; O -2.95 0.38 -1.07; O -1.10 -2.24 -2.08; O -1.10 1.76 -2.54; In -2.34 2.28 -0.75", "H's_wavenumbers_cm⁻¹": [4320, 448, 322, 182, 148, 98], "formation_energy_eV": {"r²SCAN": -0.1, "HSE06": -0.06, "DD-PBE0": -0.06, "HISS": -0.07, "HSE06, relaxed": -0.07}, "a_lower_form_one_hop_away": {"hop": "from H₂ to one H on metal and a hydroxyl", "barrier_in_r²SCAN_eV": 0.44, "formation_energy_eV": {"r²SCAN": -1.12, "HSE06": -1.37, "DD-PBE0": -1.45, "HISS": -1.55, "HSE06, relaxed": -1.37}}, "to_add_for_a_free_energy_eV": {"for its H, against 0.05 bar of H₂": {"100 °C": 0.48, "250 °C": 0.64, "400 °C": 0.81}}}], "notes": ["At charge 0, it settled outside the places or the bonding that were searched, and the values are for where it went."], "note_on_the_runs": "A run of rough relaxations has up to four, with the time of all and the steps of the longest.", "run_times": ["rough r²SCAN relaxations of a search, in our DFT code, 11 runs (168 to 170 atoms): 53 to 614 s each on 8 vCPUs (AMD EPYC).", "relaxations with a learned potential, and not DFT (170 atoms): 6 s on one shared H100.", "rough r²SCAN relaxations of a search, in our DFT code (168 atoms): 63 s on 4 vCPUs (AMD EPYC).", "r²SCAN relaxation and single point, in our DFT code, 2 runs (168 to 170 atoms): 251 to 393 s each on 8 vCPUs (AMD EPYC, Intel Xeon).", "single points in HSE06, DD-PBE0, HISS, with the search for lower states, in our DFT code (170 atoms): 44 s on one H100.", "HSE06 relaxation and single point, in our DFT code (170 atoms): 33 s on one H100.", "r²SCAN force constants by finite differences, in our DFT code (170 atoms): 625 s on 8 vCPUs (AMD EPYC).", "the molecule H₂ in each method, in our DFT code (2 atoms): 55 s on one H200.", "single points in HSE06, DD-PBE0, HISS, with the search for lower states, in our DFT code (168 atoms): 40 s on one H200.", "HSE06 relaxation and single point, in our DFT code (168 atoms): 25 s on one H200.", "single points in r²SCAN, HSE06, DD-PBE0, HISS, with the search for lower states, in our DFT code (168 atoms): 146 s on one H200.", "single points in HSE06, with the search for lower states, in our DFT code (168 atoms): 39 s on one H200."]}